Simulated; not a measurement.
{"film": "amorphous In–Ga oxide (In:Ga = 1:5)", "defect": "one added H", "method": "Plane-wave PAW DFT in VASP 6.6.1, with the potentials In_d, Ga_d_GW, Zn, O and H, at 450 eV, in a periodic amorphous cell of about 72 metal atoms, made self-consistent at the one k-point (¼, ¼, ¼). Each run begins with a rough one in PBEsol, which in a charged cell gives a BRMIX warning, as it starts from neutral atoms. Every run is a single point at a structure that r²SCAN relaxed in our DFT code, in a cell that a learned potential had quenched. A defect's structure is a minimum from a search about one site. It needn't be the lowest there, nor its charge the stable one. The cell has one defect for about 100 O, and a uniform background cancels any charge. Its O are matched to the perfect film's by the least movement, which also names any vacant site, and a distance from the defect is from the nearest of that site and its H. r²SCAN and LAK are meta-GGAs, and HSE06 is a screened hybrid. A quadrupole coupling, as NMR sees it, is C_Q = eQV_zz/h, where V_zz is the largest principal value in size of the electric field gradient at the nucleus, with the atoms at rest and no spin. η is that tensor's asymmetry, from 0 to 1, and near 1 the sign of C_Q means little. Q is 2.85783 for ²H, −25.58 for ¹⁷O, 772 for ¹¹⁵In, 107 for ⁷¹Ga and 122 for ⁶⁷Zn, in mb (Pyykkö, Mol. Phys. 116, 1328, 2018), the last good to 8%. The cores are frozen, so their polarisation is left out. The atoms described are any H, any hydroxyl's O, the nearest metal to any H on metal and, where electrons are trapped, the nearby metal or pair of metals whose spheres gain most s electrons in r²SCAN. Beside an H, those must also match the metals that hold the electrons in our DFT code. If that leaves no O or no metal, the most changed one is added, which is that within 4 Å whose 1s level the defect moves most, up or down. In, Ga and Zn count as bonded to O within 2.65, 2.35 and 2.5 Å, and to H within 2.45, 2.2 and 2.25, and H to O within 1.3.", "film's_making": "The film is modelled by 8 cubic, periodic and stoichiometric cells of 180 atoms, with no surface and no hydrogen of their own. A learned potential cooled each from a melt, at 10 K/ps from 1,900 to 700 K, at no pressure. r²SCAN relaxed the cells to zero pressure, though a cube keeps a shear stress of about 1 GPa, and aged them: it put a vacancy (neutral, and +2) or a proton at each O, or a hydride beside each metal atom, relaxed, undid that and relaxed again, and kept any form that was over 0.04 eV lower with no O–O or metal–metal bond. A wider search can still find lower ones. A sputtered or ALD film isn't made so, and its structure may differ.", "known_errors": "Against PySCF's r²SCAN with all electrons in 11 small molecules, the gradients at In, Ga and Zn were on average 10 to 12% too small with the usual potentials, and 2 to 4% with semicore ones, which free the next s and p shells. With either they were about 4% too small at O, and 3% too large at H. In four cells of amorphous InGaZnO₄, semicore potentials raised In's by 10%, Ga's by 9% and Zn's by 4%. No value here is corrected for that. In five defects' cells with the usual potentials, a cutoff of 600 eV or four k-points moved an element's in r²SCAN by under 1% on average. No larger cell was tried, and no second code has repeated a film.", "lab_check": "Against seven measured couplings of Zn, Ga and O in crystalline oxides and hydroxides, r²SCAN's median miss was 20%, which misses our bar of 15%, LAK's 20% and HSE06's 18%. r²SCAN's were 20 to 26% too small at three Ga, 43% at the one Zn, and up to 17% too large at three O. With semicore potentials, which we tried afterwards, its median miss was 18%. We found none at In or H, or in a film.", "series": "Quadrupole couplings: added H atoms in amorphous In–Ga oxide (In:Ga = 1:5)", "cell": {"name": "cell 4, site 110, from a search of the whole cell", "atoms_with_no_defect": "In12 Ga60 O108", "side_Å": 13.06, "film's_density_g/cm³": 5.5}, "charge": "−1", "hydrogen_is": "a hydroxyl", "atoms_within_4_Å_of_the_defect_or_described_below,_by_their_numbers_in_this_cell,_xyz_in_Å": "H 180: 0.00 0.00 0.00; O 126: -0.36 -0.32 0.83; O 137: 1.64 1.60 0.20; O 165: 1.69 -0.66 -1.70; Ga 15: 2.56 0.08 -0.20; Ga 58: -0.23 0.83 2.42; O 111: -2.53 0.25 -0.92; Ga 54: -0.37 -2.32 1.45; Ga 56: -2.61 -0.30 0.84; O 152: -0.06 -2.83 -0.37; In 3: 0.20 2.98 -0.40; Ga 40: 0.81 -2.24 -1.96; O 144: -0.22 2.12 -2.30; Ga 17: -1.86 1.31 -2.25; O 129: -0.13 2.68 1.80; O 110: -2.23 1.05 2.10; O 141: 2.87 -1.22 1.09; O 84: -2.24 -2.03 1.43; O 83: 1.62 0.80 2.82; O 109: 0.22 -1.48 3.00; O 82: -0.55 -1.87 -3.20; Ga 28: 2.34 2.30 1.90; O 98: -1.85 3.41 -0.11; Ga 43: -2.02 2.88 1.68; Ga 60: -1.65 -3.72 -0.86; Ga 47: -3.89 -3.49 -1.62", "about_this_form": ["This form is a minimum in r²SCAN, but not in HSE06. Relaxing it in HSE06 in our DFT code led to another structure, with a move of 0.7 Å. All values here, HSE06's included, are at r²SCAN's structure.", "Unlike most, this form came from a search of the whole cell, and its H lies within 3.5 Å of the site.", "Its H is bonded as at charge +1, and metals nearby trap the two further electrons. Except in Ga-rich films with no In, such forms nearly always lie over their site's form at +1 in HSE06, even with the Fermi level at the conduction edge.", "The film doesn't go back once this defect is undone, so its changes include a lasting rearrangement."], "nuclei": [{"nucleus": "²H of atom 180", "is": "a hydroxyl's H", "neighbours_(and_how_many_O_each_metal_has)": "nearest O at 0.964 and 2.30 Å; its O has Ga at 1.97 Å (5 O), Ga at 2.09 Å (5 O), Ga at 2.25 Å (5 O)", "C_Q_MHz": {"r²SCAN": 0.299, "LAK": 0.299, "HSE06": 0.3}, "η": {"r²SCAN": 0.03, "LAK": 0.03, "HSE06": 0.03}}, {"nucleus": "¹⁷O of atom 126", "is": "a hydroxyl's O", "neighbours_(and_how_many_O_each_metal_has)": "Ga at 1.97 Å (5 O), Ga at 2.09 Å (5 O), Ga at 2.25 Å (5 O); H at 0.964 Å", "from_the_defect_Å": 0.96, "in_the_perfect_film": "Ga at 1.87 Å (5 O), Ga at 1.96 Å (5 O), Ga at 1.99 Å (5 O)", "moved_from_there_Å": 0.15, "in_the_perfect_film_in_r²SCAN": {"C_Q_MHz": 3.36, "η": 0.86}, "C_Q_MHz": {"r²SCAN": -6.95, "LAK": -7.17, "HSE06": -6.97}, "η": {"r²SCAN": 0.5, "LAK": 0.46, "HSE06": 0.51}}, {"nucleus": "⁷¹Ga of atom 60", "is": "a metal with a share of the trapped electrons", "neighbours": "O at 1.87, 1.88 and 1.91 Å; nearest metal Ga at 2.38 Å", "from_the_defect_Å": 4.16, "in_the_perfect_film": "O at 1.79, 1.83, 1.88 and 1.91 Å; nearest metal Ga at 3.03 Å", "moved_from_there_Å": 0.97, "s_electrons_gained_in_r²SCAN": 0.12, "in_the_perfect_film_in_r²SCAN": {"C_Q_MHz": 20.2, "η": 0.61}, "C_Q_MHz": {"r²SCAN": -17.3, "LAK": -18.8, "HSE06": -18.4}, "η": {"r²SCAN": 0.91, "LAK": 0.83, "HSE06": 0.88}}, {"nucleus": "⁷¹Ga of atom 47", "is": "a metal with a share of the trapped electrons", "neighbours": "O at 1.86, 1.91 and 1.98 Å; nearest metal Ga at 2.38 Å", "from_the_defect_Å": 5.47, "in_the_perfect_film": "O at 1.82, 1.87, 1.89 and 1.91 Å; nearest metal Ga at 2.77 Å", "moved_from_there_Å": 0.36, "s_electrons_gained_in_r²SCAN": 0.12, "in_the_perfect_film_in_r²SCAN": {"C_Q_MHz": 22.8, "η": 0.92}, "C_Q_MHz": {"r²SCAN": 21.6, "LAK": 22.4, "HSE06": 22.9}, "η": {"r²SCAN": 0.55, "LAK": 0.46, "HSE06": 0.51}}], "other_atoms_within_4_Å": {"columns": "the atom (and its neighbours), its distance from the defect in Å, C_Q in MHz in the perfect film in r²SCAN, the same here in r²SCAN, LAK and HSE06, and η here in r²SCAN", "rows": ["O 137 (InGa2) 2.30 6.06 5.86 5.55 6.00 0.71", "O 165 (Ga3) 2.49 4.67 4.42 4.06 4.60 0.27", "Ga 15 (4 O) 2.57 18.4 15.9 16.1 16.4 0.89", "Ga 58 (5 O) 2.57 -18.3 16.0 16.3 16.3 0.28", "O 111 (InGa2) 2.71 -4.34 -4.59 -4.29 -4.76 0.89", "Ga 54 (5 O) 2.76 -13.5 -18.1 -18.3 -18.7 0.79", "Ga 56 (5 O) 2.76 9.6 9.2 9.4 9.5 0.86", "O 152 (Ga3) 2.85 6.78 6.13 5.81 6.31 0.37", "In 3 (5 O) 3.01 -161 -71 -71 -74 0.95", "Ga 40 (4 O) 3.09 14.1 14.1 14.0 14.4 0.63", "O 144 (In2Ga) 3.14 5.71 5.66 5.18 5.96 0.28", "Ga 17 (4 O) 3.20 -18.4 -16.7 -16.7 -17.5 0.24", "O 129 (InGa2) 3.23 1.80 2.04 1.85 2.18 0.05", "O 110 (Ga3) 3.24 4.16 3.94 3.72 4.02 0.97", "O 141 (InGa2) 3.30 6.42 6.32 5.97 6.48 0.27", "O 84 (InGa2) 3.34 4.05 4.77 4.49 4.99 0.26", "O 83 (In2Ga2) 3.35 2.23 2.30 2.21 2.35 0.42", "O 109 (InGa2) 3.36 5.62 4.26 4.07 4.36 0.77", "O 82 (Ga3) 3.74 6.48 6.36 5.98 6.56 0.32", "Ga 28 (5 O) 3.79 26.0 26.5 27.0 27.2 0.68", "O 98 (InGa2) 3.89 5.14 4.91 4.63 5.11 0.21", "Ga 43 (4 O) 3.90 -17.0 18.5 18.7 19.2 0.96"]}, "run_times": ["r²SCAN ground state, with core levels and field gradients, in VASP, 2 runs (180 to 181 atoms): 686 to 1,042 s each on 16 vCPUs (AMD EPYC, Intel Xeon).", "LAK ground state, with core levels and field gradients, in VASP (181 atoms): 849 s on 16 vCPUs (Intel Xeon).", "HSE06 ground state, with core levels and field gradients, in VASP (181 atoms): 3,612 s on 16 vCPUs (Intel Xeon)."]}